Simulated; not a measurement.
{"formula": "LaRuIn2", "space_group": "Cmcm", "property": "relaxed structure and formation energy", "method": {"name": "r²SCAN", "program": "dft", "known_error": "On alloys and other crystals with few anions or none in our tests, it missed measured formation enthalpies by 0.05 eV per atom and volumes by 1.5% on average. Its competing phases and elements may have used one too. Put on one zero, their energies agreed within 0.13 meV per atom in nine of ten, but about one magnetic run in fifty ended in another state."}, "notes": ["The hull is built from a list of measured and predicted phases of these elements, in the same method. Most of those were relaxed by a learned potential and then loosely by DFT, which in a few left the potential's cell as it was.", "In our tests the cohesive energies of 22 transition metals missed by 0.4 eV per atom on average, and a compound carries its elements' errors in proportion.", "The states at the Fermi level are averaged over about 0.1 eV.", "The formation energy is relative to double hcp La, hcp Ru and tetragonal In.", "Our list of phases has no other structure of this formula, so none was compared."], "values": {"formation_energy_eV_per_atom": -0.52, "energy_above_hull_meV_per_atom": 0, "cohesive_energy_eV_per_atom": 4.28, "band_gap_eV": 0.0, "states_at_fermi_level_per_eV_per_atom": 0.4, "unenhanced_sommerfeld_coefficient_mJ_per_K2_per_mol_of_atoms": 0.95, "density_g_per_cm3": 8.39, "volume_Å3_per_atom": 23.23, "magnetic_order": "none", "dimensions_of_bonding": 3, "is_polar": false, "nearest_neighbours_Å": {"La–Ru": 2.4, "Ru–In": 2.85}, "neighbours": {"La": "3 Ru (1 at 2.40 and 2 at 3.52 Å) and 10 In (2 at 3.40, 4 at 3.46 and 4 at 3.49 Å)", "Ru": "3 La (1 at 2.40 and 2 at 3.52 Å) and 6 In at 2.85 Å", "In": "3 Ru at 2.85 Å, 4 In (2 at 3.13, 1 at 3.17 and 1 at 3.22 Å) and 5 La (1 at 3.40, 2 at 3.46 and 2 at 3.49 Å)"}, "lowest_mixture_of_other_formulas": [{"formula": "LaIn2", "space_group": "Imma", "share_of_atoms": 0.75, "formation_energy_eV_per_atom": -0.67, "structure_is_from": "the Materials Project"}, {"formula": "Ru", "share_of_atoms": 0.25}], "energy_above_that_mixture_meV_per_atom": -18}, "structure": {"cell": {"a": 4.651, "b": 10.085, "c": 7.923}, "sites": [["La", "4c", 0, 0.0504, 0.25], ["Ru", "4c", 0, 0.812, 0.25], ["In", "8f", 0, 0.3472, 0.0468]], "relaxed_in": "r²SCAN", "before_relaxation": {"source": "a calculated one from the Open Quantum Materials Database", "space_group": "Cmcm", "cell": {"a": 4.406, "b": 10.014, "c": 8.482}, "sites": [["La", "4c", 0, 0.0545, 0.25], ["Ru", "4c", 0, 0.7995, 0.25], ["In", "8f", 0, 0.3485, 0.0446]]}}, "notes_on_the_results": {"notes": ["DFT reaches this structure both by itself and after a learned potential has taken the relaxation's first steps. No distortion of lower symmetry was looked for, except any that an order of spins or orbitals brings, so the crystal may be unstable against one.", "No lower state came from starting with parallel or opposed spins."]}, "run_times": {"relaxation_and_ground_state": ["The learned potential PET-MAD, first guess at the structure, which DFT may not use (8 atoms): 12 s on 4 vCPUs (AMD EPYC).", "r²SCAN single point, 9 runs (8 atoms): from 12 s (256 k-points, light settings) to 39 s (240 k-points, spin-polarised, light settings) on 4 vCPUs (AMD EPYC), summing to 3.0 min.", "r²SCAN single point, 4 runs (16 atoms, spin-polarised, light settings): from 12 s (120 k-points) to 16 s (128 k-points) on 16 vCPUs (AMD EPYC), summing to 56 s.", "r²SCAN relaxation, 2 runs (8 atoms): 13 s (240 k-points, 6 steps) and 21 s (480 k-points, 7 steps) on 16 vCPUs (AMD EPYC).", "r²SCAN relaxation (8 atoms, 80 k-points, 5 steps): 18 s on 4 vCPUs (AMD EPYC).", "r²SCAN single point with band energies (8 atoms, 240 k-points, bands at 244 k-points): 14 s on 16 vCPUs (AMD EPYC).", "Together these used 42 vCPU-minutes."]}}